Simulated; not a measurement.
{"formula": "NaBa3IrO6", "space_group": "R-3c", "property": "Bader charges", "method": {"name": "r²SCAN, with Bader's analysis of the density", "program": "our DFT code", "known_error": "In our tests on over 100 crystals, our DFT code's and VASP's mean charges of an element differed by 0.01 e in the median, and by about 0.3 e at most, in perchlorates, where our DFT code's match a calculation with all the electrons."}, "notes": ["Sites are numbered by element in the order of the structure's list, and are given only where an element's atoms differ by 0.05 e or more.", "A range is over the atoms of one site, which the magnetic order or its distortion makes unlike.", "A Bader charge is not an oxidation state: in a salt it's usually smaller, and in an alloy it also counts how the atoms share the space.", "Our own script averages the atoms' charges, and gives any maximum of the density on a bond between two like atoms of a non-metal or metalloid to those atoms.", "The values leave out spin–orbit coupling.", "The remaining notes are on the crystal's structure and ground state.", "The magnetic orders were compared without spin–orbit coupling, which is strong on Ir, and can change which is lowest.", "r²SCAN can choose the wrong magnetic order, or give one to a crystal that really has none."], "caution": "The crystal's structure or ground state is in some doubt; see the notes after the results.", "values": {"mean_charges_e": {"Na": 0.86, "Ba": 1.55, "Ir": 1.92, "O": -1.24}, "charges_of_unlike_sites_e": {"O": {"from": -1.26, "to": -1.2}}, "mean_basin_volumes_Å3": {"Na": 8.4, "Ba": 23.6, "Ir": 11.2, "O": 14.4}}, "structure": {"cell": {"a": 10.143, "c": 11.9}, "sites": [["Na", "6a", 0, 0, 0.25], ["Ba", "18e", 0.3562, 0, 0.25], ["Ir", "6b", 0, 0, 0], ["O", "36f", 0.0169, 0.167, 0.4008]], "relaxed_in": "r²SCAN", "starting_structure": "a measured one from the Crystallography Open Database"}, "ground_state": {"method": "r²SCAN", "program": "our DFT code", "energy_above_hull_meV_per_atom": 0, "magnetic_order": "antiferromagnetic"}, "notes_on_the_results": {"notes": ["The remaining notes are on the crystal's structure and ground state.", "In its magnetic order, a distortion strains the crystal by up to 0.8% and shifts atoms by up to 0.05 Å, which is averaged out in the structure that is given.", "The ground state's band edges weren't searched for again with spin–orbit coupling, so its gap with that may be too wide.", "Without a U, the gap in r²SCAN of a compound with moments on an open d shell can be several times too narrow.", "By the formula's charges, its Ir has four 5d electrons, and in an octahedron spin–orbit coupling usually leaves such an ion with no moment (J = 0). So the real crystal may well have no moments on Ir, and no order of them. In our tests K₂OsBr₆ and Ba₂YIrO₆ kept their moments even with the coupling, though both are really non-magnetic (Warzanowski et al., doi:10.1103/PhysRevB.108.125120, 2023; and Hammerath et al., arXiv:1707.06027, 2017)."]}, "run_times": {"this_property": ["Our DFT code, r²SCAN single point with Bader charges (88 atoms, 32 k-points, spin-polarised): 15 min on 16 vCPUs (AMD EPYC)."]}}